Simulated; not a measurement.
{"formula": "Mg2Pt5CuB2", "space_group": "P4/mbm", "property": "relaxed structure and formation energy", "method": {"name": "r²SCAN", "program": "our DFT code", "known_error": "On alloys and other crystals with few anions or none in our tests, it missed measured formation enthalpies by 0.05 eV per atom and volumes by 1.5% on average. Its competing phases and elements may have used any of our builds. Put on one zero, their energies agreed within 0.13 meV per atom in nine of ten, but about one magnetic run in fifty ended in another state."}, "notes": ["A learned potential took the relaxation's first steps, and DFT finished it. No distortion of lower symmetry was looked for, except any that an order of spins or orbitals brings, so the crystal may be unstable against one.", "The values with spin–orbit coupling rest on a further run, with no atom moved. All the others leave it out. In our tests on six compounds, our DFT code and VASP differed by 0.01 eV per atom on average in the coupling's effect on the formation energy.", "The hull is built from a list of measured and predicted phases of these elements, in the same method. Most of those were relaxed by a learned potential and then loosely by DFT, which in a few left the potential's cell as it was.", "In our tests the cohesive energies of 22 transition metals missed by 0.4 eV per atom on average, and a compound carries its elements' errors in proportion.", "The states at the Fermi level are averaged over about 0.1 eV.", "A label such as Pt1 counts that element's sites, in the structure's order.", "The formation energy is relative to hcp Mg, fcc Pt, fcc Cu and α-rhombohedral B.", "Our list of phases has no other structure of this formula, so none was compared."], "values": {"formation_energy_eV_per_atom": -0.566, "energy_above_hull_meV_per_atom": 22, "cohesive_energy_eV_per_atom": 5.38, "band_gap_eV": 0.0, "states_at_fermi_level_per_eV_per_atom": 0.17, "unenhanced_sommerfeld_coefficient_mJ_per_K2_per_mol_of_atoms": 0.39, "density_g_per_cm3": 13.84, "volume_Å3_per_atom": 13.3, "magnetic_order": "none", "formation_energy_with_spin_orbit_eV_per_atom": -0.541, "band_gap_with_spin_orbit_eV": 0.0, "states_at_fermi_level_with_spin_orbit_per_eV_per_atom": 0.17, "dimensions_of_bonding": 3, "is_polar": false, "nearest_neighbours_Å": {"Pt–B": 2.22, "Mg–B": 2.53, "Pt–Cu": 2.6}, "neighbours": {"Mg": "3 B (1 at 2.53 and 2 at 2.80 Å), 10 Pt (2 at 2.76, 4 at 2.82 and 4 at 2.96 Å) and 2 Mg at 3.19 Å", "Pt1": "4 B at 2.31 Å, 4 Pt at 2.71 Å and 4 Mg at 2.76 Å", "Pt2": "2 B at 2.22 Å (92° apart), 2 Cu at 2.60 Å, 4 Pt (1 at 2.71, 1 at 2.77 and 2 at 2.89 Å) and 4 Mg (2 at 2.82 and 2 at 2.96 Å)", "Cu": "8 Pt at 2.60 Å [cube]", "B": "6 Pt (4 at 2.22 and 2 at 2.31 Å) and 3 Mg (1 at 2.53 and 2 at 2.80 Å)"}, "shortest_distances_of_other_pairs_Å": {"Cu–Cu": 3.19, "Mg–Cu": 3.37}, "lowest_mixture_of_other_formulas": [{"formula": "Mg2Pt6B", "space_group": "Fm-3m", "share_of_atoms": 0.45, "formation_energy_eV_per_atom": -0.702, "structure_is_from": "Alexandria"}, {"formula": "Mg2Pt4Cu2B", "space_group": "I4/mmm", "share_of_atoms": 0.45, "formation_energy_eV_per_atom": -0.604, "structure_is_from": "Alexandria"}, {"formula": "B", "share_of_atoms": 0.1}], "energy_above_that_mixture_meV_per_atom": 22}, "structure": {"cell": {"a": 9.127, "c": 3.194}, "sites": [["Mg", "4g", 0.1747, 0.6747, 0], ["Pt", "2c", 0, 0.5, 0.5], ["Pt", "8j", 0.0732, 0.212, 0.5], ["Cu", "2a", 0, 0, 0], ["B", "4g", 0.3708, 0.8708, 0]], "relaxed_in": "r²SCAN", "before_relaxation": {"source": "a calculated one from the Alexandria database", "space_group": "P4/mbm", "cell": {"a": 9.26, "c": 3.185}, "sites": [["Mg", "4g", 0.1751, 0.6751, 0], ["Pt", "2c", 0, 0.5, 0.5], ["Pt", "8j", 0.073, 0.213, 0.5], ["Cu", "2a", 0, 0, 0], ["B", "4g", 0.3712, 0.8712, 0]]}}, "notes_on_the_results": {"notes": ["No lower state came from starting with parallel spins.", "Its electrons could fill whole bands, but these overlap the next by at least 1.94 eV."]}, "run_times": {"relaxation_and_ground_state": ["The learned potential PET-MAD, first guess at the structure, which DFT may not use (20 atoms): 9 s on 4 vCPUs (AMD EPYC).", "Our DFT code, r²SCAN single point, 4 runs (20 atoms): from 17 s (112 k-points, light settings) to 62 s (112 k-points, spin-polarised, light settings) on 4 vCPUs, summing to 2.1 min.", "Our DFT code, r²SCAN single point (20 atoms, 324 k-points): 20 s on 16 vCPUs (Intel Xeon).", "Our DFT code, r²SCAN relaxation, 2 runs (20 atoms): 13 s (144 k-points, 7 steps) and 26 s (324 k-points, 5 steps) on 16 vCPUs (Intel Xeon).", "Our DFT code, r²SCAN single point with band energies (20 atoms, 162 k-points, bands at 114 k-points): 34 s on 16 vCPUs (Intel Xeon).", "Our DFT code, r²SCAN single point with density of states (20 atoms, 108 k-points, 864-point k-mesh for the density of states): 30 s on 16 vCPUs (Intel Xeon).", "Our DFT code, r²SCAN+SOC single point with density of states (20 atoms, 108 k-points, 864-point k-mesh for the density of states): 57 s on 16 vCPUs (Intel Xeon).", "Together these used 57 vCPU-minutes."]}}